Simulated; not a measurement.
{"formula": "VF4", "space_group": "C2/c", "property": "relaxed structure and formation energy", "method": {"name": "r²SCAN+U+rVV10 (U = 1 eV on V)", "program": "dft", "known_error": "On oxides and halides with a U in our tests, it missed measured formation enthalpies by 0.03 eV per atom and volumes by 2% on average; but in 131 F-rich crystals, r²SCAN+rVV10, mostly without a U, made every volume smaller than the measured one, by 6% on average. Its competing phases and elements may have used any of our builds. Put on one zero, their energies agreed within 0.13 meV per atom in nine of ten, but about one magnetic run in fifty ended in another state."}, "notes": ["A learned potential took the relaxation's first steps, and DFT finished it. No distortion of lower symmetry was looked for, except any that an order of spins or orbitals brings, so the crystal may be unstable against one.", "The hull is built from a list of measured and predicted phases of these elements, in the same method. Most of those were relaxed by a learned potential and then loosely by DFT, which in a few left the potential's cell as it was.", "The energies of the metals with a U, and of O₂, F₂ and Cl₂, each have a shift that is fitted to measured formation enthalpies.", "In our tests on fluorides of Cr and Co, the method favoured the metal's higher valence by about 0.2 eV per metal atom, which bears on the energy above the hull.", "A label such as F1 counts that element's sites, in the structure's order.", "The formation energy is relative to V's fitted energy and F₂'s fitted energy.", "In our tests on five chlorides and bromides, the gap in r²SCAN with a U was up to 1.5 eV too narrow. We have tested no fluoride, whose gap may be several eV too narrow.", "r²SCAN+U+rVV10 can choose the wrong magnetic order, or give one to a crystal that really has none.", "A U can give moments to a compound with one d electron that really has none, as it does the metal SrVO₃, and VO₂, whose ions really pair."], "caution": "Some of these results are doubtful; see the notes after them.", "values": {"formation_energy_eV_per_atom": -2.927, "energy_above_hull_meV_per_atom": 55, "band_gap_eV": 1.28, "gap_is_direct": false, "least_direct_gap_eV": 1.29, "density_g_per_cm3": 3.38, "volume_Å3_per_atom": 12.47, "magnetic_order": "ferromagnetic", "kind_of_order_is_decided_in_this_method": false, "net_moment_μB_per_formula_unit": 1.0, "dimensions_of_bonding": 1, "is_polar": false, "nearest_neighbours_Å": {"V–F": 1.71}, "neighbours": {"V": "6 F (2 at 1.71, 2 at 1.92 and 2 at 1.99 Å) [VF₆ octahedron, uneven bonds, angles 76 to 108°]", "F1": "2 V at 1.92 and 1.99 Å (104° apart)", "F2": "1 V at 1.71 Å"}, "shortest_distances_of_other_pairs_Å": {"V–V": 3.08}, "lowest_mixture_of_other_formulas": [{"formula": "V2F7", "space_group": "Imma", "share_of_atoms": 0.6, "formation_energy_eV_per_atom": -3.058, "structure_is_from": "the Materials Project"}, {"formula": "VF5", "space_group": "Pnma", "share_of_atoms": 0.4, "formation_energy_eV_per_atom": -2.775, "structure_is_from": "the Materials Project"}], "energy_above_that_mixture_meV_per_atom": 18}, "measured": ["Measured on VF4 (hexagonal): density 3.25 g/cm³ (X-ray density).", "Measured on VF4 (P21/m): density 3.15 g/cm³.", "Measured on VF4 (hexagonal): density 3150 kg/m³.", "Measured on VF4 (P21/c): formation enthalpy -335.4 kcal/mol (298 K).", "Measured on VF4 (hexagonal): formation enthalpy -1403.3 kJ/mol (298 K).", "Measured on VF4 (P21/c): volume 12.83 Å³/atom (diffraction)."], "structure": {"cell": {"a": 9.19, "b": 5.362, "c": 5.063, "beta": 90.91}, "sites": [["V", "4e", 0, 0.1629, 0.25], ["F", "8f", 0.1005, 0.1246, 0.5818], ["F", "8f", 0.1313, 0.3512, 0.1197]], "relaxed_in": "r²SCAN+U+rVV10 (U = 1 eV on V)", "before_relaxation": {"source": "a calculated one from the Materials Project", "space_group": "C2/c", "cell": {"a": 9.781, "b": 6.076, "c": 4.987, "beta": 90.53}, "sites": [["V", "4e", 0, 0.161, 0.25], ["F", "8f", 0.1028, 0.092, 0.5734], ["F", "8f", 0.1127, 0.3584, 0.1211]]}}, "notes_on_the_results": {"notes": ["Through its 6 F, V shares edges with 2 V.", "The strongest bonds, judged by their lengths, form chains, and the shortest contact between those is F–F at 2.74 Å.", "The crystal lies 55 meV per atom above another structure of this formula, a measured one (COD 1539645) in space group P2_1/c. That structure has a formation energy of −2.982 eV per atom and 12.0 Å³ per atom, and is listed with 10 atoms in its primitive cell. On its own mesh of k-points, that structure's gap is 2.1 eV in r²SCAN+U+rVV10 (a full calculation may find another magnetic order, and a gap that differs by about 1 eV).", "The magnetic order is undecided, since the lowest states are too close to rank with confidence.", "Occupations of the d shells' natural orbitals, out of 1 for each spin, with U = 1 eV on V: V, majority 0.99, 0.30, 0.28, 0.20 × 2 and minority 0.27, 0.25, 0.18, 0.17, 0.11.", "The electrons with a U may settle in several states, and this is the lowest that a search found in this cell.", "The band gap is indirect, from the zone-boundary point k = (1, 0, 0) to a point near k = (0, 0.63, 0). Both edges of the gap belong to the majority spin. The least direct gap within one spin lies at a point near k = (1, 0.21, 0). Here k is in the reciprocal axes of the conventional cell."]}, "run_times": {"relaxation_and_ground_state": ["The learned potential PET-OMat, first guess at the structure, which DFT may not use (10 atoms): 11 s on 4 vCPUs (AMD EPYC).", "r²SCAN+U+rVV10 single point, 11 runs (10 atoms): from 8 s (72 k-points, light settings) to 20 s (144 k-points, spin-polarised, light settings) on 4 vCPUs (Intel Xeon), summing to 2.8 min.", "r²SCAN+U+rVV10 single point, 14 runs (spin-polarised, light settings): from 3 s (20 atoms, 36 k-points) to 16 s (20 atoms, 126 k-points) on 16 vCPUs, summing to 2.2 min.", "r²SCAN+U+rVV10 search for the lowest filling of the orbitals, 2 runs (10 atoms, spin-polarised, light settings): 15 s (3×3×3 k-mesh) and 3.4 min (18 k-points) on 4 vCPUs (Intel Xeon).", "r²SCAN+U+rVV10 relaxation, 4 runs (spin-polarised): from 3 s (10 atoms, 72 k-points, 2 steps) to 22 s (20 atoms, 150 k-points, 2 steps) on 16 vCPUs, summing to 38 s.", "r²SCAN+U+rVV10 single point with band energies, 2 runs (10 atoms, 300 k-points, spin-polarised): 14 s (bands at 28 k-points) and 24 s (bands at 131 k-points) on 16 vCPUs (Intel Xeon).", "Together these used 82 vCPU-minutes."]}}